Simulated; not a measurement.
{"formula": "CsHgMoCl6", "space_group": "P312", "property": "magnetocrystalline anisotropy and orbital moments", "method": {"name": "r²SCAN with spin–orbit coupling, in the projected form, by second variation", "program": "dft", "known_error": "On insulators with first-row d³ or high-spin d⁵ ions in our tests, it missed the measured anisotropy by up to 0.35 meV per magnetic atom. On eight of those in the DFT code, second variation missed by up to 0.13 meV, which was half of that crystal's measured value, and gave the wrong sign for one with a tiny anisotropy. r²SCAN has no unique form for spins that can tilt. On 60 random magnets with small cells, in the DFT code but with older PAW data and coarser k-meshes, the spin–orbit part in its multicollinear form, which we trust less, differed from the projected form's by a median of 21%, and had the other sign for 6. In the projected form, second variation came within 10% of self-consistent runs for 56 of the 58 of those that had both."}, "notes": ["These values belong to the calculated collinear order, which may well not be the real one, and another order would have others.", "Spin–orbit coupling is added to the collinear state by second variation. In r²SCAN the spin moments within atomic spheres are Mo ±2.06 μB. This calculation leaves out the U, so its moments and gap differ from the ground state's. Without spin–orbit coupling, and on a rough k-mesh, the gap is about 2.0 eV.", "With so heavy an element, second variation can be a third off a self-consistent result.", "With 4d and 5d ions we have set three insulators against measurements, whose sizes are uncertain by a factor of two or three. For SrRu₂O₆ and NaOsO₃ r²SCAN gave the measured easy axis, but a smaller size, by up to about five times, or fifteen with canting left out. For (NH₄)₂ReF₆, with rubidium standing in for its ammonium, it gave about twice the size that a powder's susceptibility suggests, and the other sign.", "The anisotropy is for 0 K, and includes the dipolar energy. We haven't tested the orbital moments against measurements.", "The remaining notes are on the crystal's structure and ground state.", "r²SCAN+U+rVV10 can choose the wrong magnetic order, or give one to a crystal that really has none."], "caution": "The crystal's structure or ground state is in some doubt; see the notes after the results.", "structure": {"cell": {"a": 6.667, "c": 7.716}, "sites": [["Cs", "1a", 0, 0, 0], ["Hg", "1d", "1/3", "2/3", 0.5], ["Mo", "1f", "2/3", "1/3", 0.5], ["Cl", "6l", 0.3747, 0.0237, 0.6871]], "relaxed_in": "r²SCAN+U+rVV10 (U = 2.7 eV on Mo)", "starting_structure": "a calculated one from the Alexandria database"}, "values": {"anisotropy_constant_MJ_per_m3": -0.031, "anisotropy_energy_meV_per_magnetic_atom": -0.058, "easy_plane_at_right_angles_to": "[0.03 0 1]", "direction_is_clear_of_the_known_error": false, "orbital_moments_μB": {"spins along [0.03 0 1]": {"Mo": -0.053}, "spins along [120]": {"Mo": -0.054}}}, "ground_state": {"method": "r²SCAN+U+rVV10", "program": "dft", "energy_above_hull_meV_per_atom": 46, "magnetic_order": "antiferromagnetic"}, "notes_on_the_results": {"notes": ["In the calculated order, spins are opposed in 2/3 of the Mo–Mo pairs at 6.67 Å and in none at 7.72 Å. The real crystal's pattern can be another.", "The spins come out lying in the plane at right angles to [0.03 0 1]. Along [0.03 0 1] they cost 0.058 meV per magnetic atom more, so K = −0.0310 MJ/m³. In our tests on insulators semilocal functionals have missed by as much as this K, so which direction is easiest is in some doubt. The order has less symmetry than the crystal, and this is for the domain whose spins are reversed by the shortest step along [110] and kept by that along a.", "In meV per magnetic atom, the energy along [120] less that along [0.03 0 1] is made of −0.066 from spin–orbit coupling in second variation and +0.009 from the dipolar fields between the atoms (without a sample's shape). Half the change in each element's spin–orbit energy is Cs −0.006, Hg +0.005, Mo −0.086, Cl +0.022. That splits what two elements cause together equally between them, and would add up to the first part if second order were exact.", "Orbital moments are means over a site's atoms, projected on orthogonalised (Löwdin) atomic orbitals, in second variation, and positive where parallel to the atom's spin.", "The dipolar part is summed over the spin density of the run without spin–orbit coupling. It leaves out each atom's field on itself, taking an atom to be all the points that lie nearest to it. With touching spheres as the atoms, it would be +0.008 meV per magnetic atom, in place of +0.009.", "In its projected form, r²SCAN sees the spin density only along the direction that is being tested, so a tilt of the spins away from that direction has no exchange field.", "The finest k-mesh has 144 points, with a smearing of 0.05 eV. The directions are compared by their free energies at that smearing. The PAW data and the cutoff, of 495 eV, are the defaults of the DFT code.", "The remaining notes are on the crystal's structure and ground state.", "The gap in r²SCAN+U+rVV10 may be too narrow, but a U on Mo or W can also open a gap in a crystal that is really a metal."]}, "run_times": {"this_property": ["r²SCAN single point (18 atoms, 18 k-points, spin-polarised): 24 s on 8 vCPUs (Intel Xeon).", "NumPy and SciPy, dipolar sum over the spin density: 14 s on 8 vCPUs (Intel Xeon).", "r²SCAN single point with force-theorem magnetic anisotropy, continued from the converged state, 2 runs (18 atoms, 18 k-points, spin-polarised): 57 s and 2.8 min (144-point k-mesh for the non-self-consistent bands) on 8 vCPUs (Intel Xeon).", "Together these used 35 vCPU-minutes."]}}